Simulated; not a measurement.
{"formula": "K2BaCdAs2", "space_group": "Pmc2_1", "property": "relaxed structure and formation energy", "method": {"name": "r²SCAN+rVV10", "program": "our DFT code"}, "notes": ["A learned potential took the relaxation's first steps, and DFT finished it. No distortion of lower symmetry was looked for, except any that an order of spins or orbitals brings, so the crystal may be unstable against one.", "The hull is built from a list of measured and predicted phases of these elements, in the same method. Most of those were relaxed by a learned potential and then loosely by DFT, which in a few left the potential's cell as it was.", "A label such as K1 counts that element's sites, in the structure's order.", "The formation energy is relative to bcc K, bcc Ba, hcp Cd and grey As.", "Our list of phases has no other structure of this formula, so none was compared."], "caution": "Some of these results are doubtful; see the notes after them.", "structure": {"cell": {"a": 4.768, "b": 9.362, "c": 8.092}, "sites": [["K", "2a", 0, 0.1631, 0], ["K", "2b", 0.5, 0.0751, 0.3272], ["Ba", "2a", 0, 0.4433, 0.3504], ["Cd", "2b", 0.5, 0.3183, 0.6932], ["As", "2a", 0, 0.1772, 0.608], ["As", "2b", 0.5, 0.3903, 0.0553]], "relaxed_in": "r²SCAN+rVV10", "before_relaxation": {"source": "a calculated one, made by putting other elements into a structure from the Materials Project or the Crystallography Open Database and relaxing it with the learned potential PET-OMat", "space_group": "Pmc2_1", "cell": {"a": 4.844, "b": 9.546, "c": 8.267}, "sites": [["K", "2a", 0, 0.1639, 0], ["K", "2b", 0.5, 0.0835, 0.3338], ["Ba", "2a", 0, 0.4457, 0.3608], ["Cd", "2b", 0.5, 0.3184, 0.6969], ["As", "2a", 0, 0.1781, 0.6128], ["As", "2b", 0.5, 0.3905, 0.0641]]}}, "values": {"formation_energy_eV_per_atom": -0.812, "energy_above_hull_meV_per_atom": 0, "cohesive_energy_eV_per_atom": 2.73, "band_gap_eV": 0.49, "gap_is_direct": false, "least_direct_gap_eV": 0.52, "density_g_per_cm3": 4.39, "volume_Å3_per_atom": 30.1, "magnetic_order": "none", "dimensions_of_bonding": 3, "is_polar": true, "nearest_neighbours_Å": {"Cd–As": 2.81, "K–As": 3.18, "Ba–As": 3.25}, "neighbours": {"K1": "4 As (1 at 3.18, 2 at 3.23 and 1 at 3.30 Å) [KAs₄, with angles of 95, 96, 108 and 127°]", "K2": "5 As (2 at 3.43, 1 at 3.68 and 2 at 3.80 Å), 4 K (2 at 3.55 and 2 at 3.66 Å) and 2 Cd at 3.74 and 3.84 Å", "Ba": "5 As (1 at 3.25, 2 at 3.30 and 2 at 3.41 Å) and 2 Cd at 3.50 Å [1 more As at 4.06 Å]", "Cd": "4 As (2 at 2.81, 1 at 2.95 and 1 at 3.01 Å) and 2 Ba at 3.50 Å [CdAs₄ tetrahedron, angles 99 to 116°]", "As1": "2 Cd at 2.81 Å (116° apart), 6 K at 3.18 to 3.80 Å and 1 Ba at 3.25 Å", "As2": "2 Cd at 2.95 and 3.01 Å, 3 K (2 at 3.23 and 1 at 3.68 Å) and 4 Ba (2 at 3.30 and 2 at 3.41 Å)"}, "shortest_distances_of_other_pairs_Å": {"K–Ba": 3.86}, "lowest_mixture_of_other_formulas": [{"formula": "K4CdAs2", "space_group": "R-3m", "share_of_atoms": 0.583, "formation_energy_eV_per_atom": -0.532, "structure_is_from": "the Materials Project"}, {"formula": "Ba2CdAs2", "space_group": "Cmc2_1", "share_of_atoms": 0.417, "formation_energy_eV_per_atom": -1.164, "structure_is_from": "the Materials Project"}], "energy_above_that_mixture_meV_per_atom": -17}, "repeats": [{"of": "relaxation and ground state", "report": ["VASP relaxed K₂BaCdAs₂ again in r²SCAN+rVV10, from our DFT code's structure but with its own starting spins, with VASP's own PAW files and energies of the elements. Our DFT code's values are in brackets.", "It has space group Pmc2_1, with a = 4.769 Å (4.768 Å), b = 9.356 Å (9.362 Å), c = 8.088 Å (8.092 Å), and no atom shifted by more than 0.004 Å within the cell.", "Formation energy: −0.813 eV per atom (−0.812).", "Volume: 30.08 Å³ per atom (30.10).", "Gap: 0.49 eV (0.49)."], "run_times": {"this_calculation": ["The learned potential PET-OMat, finite-difference Hessian to precondition DFT's relaxation (12 atoms): 11 s on 4 vCPUs (AMD EPYC)."]}}], "notes_on_the_results": {"notes": ["With a gap as narrow as this crystal's, r²SCAN+rVV10 can put the wrong valley lowest, as it does in Ge.", "Through its 5 As, Ba shares edges with 4 Ba and 4 Cd, and corners with 4 Ba (Ba–As–Ba 142°) and 2 Cd. Through its 4 As, Cd shares edges with 4 Ba, and corners with 2 Ba and 4 Cd (Cd–As–Cd 116 to 125°). That count leaves out K.", "The relaxed crystal is itself among the listed phases, one from Alexandria.", "No moments survive from a start with parallel spins.", "The band gap is indirect, from the zone-boundary point k = (0, 0.5, 0) to Γ. The least direct gap lies at Γ. Here k is in the reciprocal axes of the conventional cell.", "In r²SCAN+rVV10, a gap as narrow as this crystal's is often half the real one, or less."], "on_the_method": {"known_error": "On compounds with a large volume per atom in our tests, it missed measured formation enthalpies by 0.06 eV per atom and volumes by 1.7% on average. Its competing phases and elements may have used any of our builds. Put on one zero, their energies agreed within 0.13 meV per atom in nine of ten, but about one magnetic run in fifty ended in another state."}}, "run_times": {"relaxation_and_ground_state": ["The learned potential PET-MAD, first guess at the structure, which DFT may not use (12 atoms): 9 s on 4 vCPUs (AMD EPYC).", "Our DFT code, r²SCAN+rVV10 single point, 3 runs (12 atoms): from 30 s (128 k-points) to 44 s (45 k-points, spin-polarised) on 4 vCPUs (Intel Xeon), summing to 1.9 min.", "Our DFT code, r²SCAN+rVV10 relaxation (12 atoms, 54 k-points, 6 steps): 17 s on 16 vCPUs (Intel Xeon).", "Our DFT code, r²SCAN+rVV10 single point with band energies (12 atoms, 60 k-points, bands at 88 k-points): 21 s on 16 vCPUs (Intel Xeon).", "Our DFT code, r²SCAN+rVV10 single point with band energies (12 atoms, 60 k-points, bands at 8 k-points): 30 s on 4 vCPUs (Intel Xeon).", "Together these used 20 vCPU-minutes."]}}